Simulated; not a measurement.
{"formula": "Ca2Pt6Ge", "space_group": "C2/m", "property": "optical response and colour of a metal", "method": {"name": "r²SCAN", "program": "dft", "known_error": "In our tests on 21 metals, its reflectance near 633 nm missed the measured one by 4 percentage points in the median, but by 19 to 28 in copper, TiN and AuAl₂, and in an earlier test by 38 in VN."}, "notes": ["The spectrum is that of independent particles, without local fields or spin–orbit coupling. The free electrons' damping isn't calculated, but taken as 0.1 eV. The transitions between bands are smeared by 0.1 eV, and their lifetimes, which would smooth peaks and dips, are left out.", "A reflectance is a flat surface's at normal incidence, and the colour is that of its mirror reflection in daylight. They and ε are means over polarisations. The film is free-standing and has that mean ε, and the sunlight is AM1.5G. The sphere is far smaller than the wavelength, and a value for a range is a mean over photon energy.", "The lowest plasmon is taken as the first energy at which ε₁ rises through zero with an ε₂ under 2, or under 5 if that zero is sharp. The strongest peak of energy loss can lie far higher. Over 8 eV ε₁ often grazes zero, so the plasmon can be many eV wide, and another zero could have counted. Its energy hasn't been tested against measurement."], "structure": {"cell": {"a": 9.606, "b": 5.561, "c": 6.259, "beta": 103.95}, "sites": [["Ca", "4i", 0.356, 0, 0.139], ["Pt", "4i", 0.1157, 0, 0.6877], ["Pt", "8j", 0.1375, 0.2569, 0.3109], ["Ge", "2a", 0, 0, 0]], "relaxed_in": "r²SCAN", "starting_structure": "a calculated one from the Alexandria database"}, "values": {"unscreened_plasma_energy_of_free_electrons_eV": 3.59, "least_unscreened_plasma_energy_over_polarisations_eV": 2.7, "polarisation_of_plasmon_and_onset": "in the direction in which the crystal conducts best", "lowest_plasmon_eV": 12.46, "interband_onset_eV": null, "reflectance_percent": {"450 nm": 53, "550 nm": 59, "633 nm": 65, "650 nm": 65}, "permittivity_at_633_nm": {"ε1": -8.8, "ε2": 23}, "interband_ε2": {"0.5 eV": 47, "0.75 eV": 53, "1 eV": 44, "1.25 eV": 40, "1.5 eV": 37, "2 eV": 21, "3 eV": 12, "5 eV": 6.1}, "plasmonic_quality_−ε1/ε2_at_633_nm": 0.39, "colour_CIELAB": {"L*": 81, "a*": 3, "b*": 6, "C*": 7}, "sunlight_absorbed_by_an_opaque_piece_percent": 38, "daylight_through_a_10_nm_film_percent": 25, "width_of_hyperbolic_range_eV": 0.0, "absorption_of_a_small_sphere_in_water_um2_per_um3": {"400 to 700 nm": 17, "700 to 1350 nm": 3.7}, "mean_interband_ε2_from_800_to_2500_nm": 44}, "ground_state": {"method": "r²SCAN", "program": "dft", "energy_above_hull_meV_per_atom": 19, "magnetic_order": "none"}, "notes_on_the_results": {"notes": ["The free electrons' plasma energy is 3.59 eV (4.2 nearly perpendicular to the bc plane, 3.7 along b and 2.7 at 6° from c). The plasmon is given for light polarised in the direction in which the crystal conducts best. That polarisation's ε₁ first rises through zero at 6.36 eV, but with an ε₂ of 4.4 that is too damped to count as a plasmon. With such a loss a zero counts only if its width is under a fifth of its energy, and this one's width is 4.62 eV. The lowest zero that is sharp, or has little loss, is the plasmon at 12.46 eV.", "For light polarised in the direction in which the crystal conducts best, the ε₂ of the transitions between bands is already over 1 at 0.3 eV, the lowest energy that is looked at, so no onset is given. A clear window, in which it stays under 1 just above the plasmon, is looked for only where the plasmon lies under 5 eV.", "At 633 nm, depending on the polarisation, the reflectance runs from 62 to 67%, a contrast of 5 points.", "The absorption of a small sphere of it in water has no strong, clear peak between 0.5 and 5 eV, but rises to 73 μm² per μm³ by 5 eV. The sphere's plasmon needs ε₁ near −3.5 and a small ε₂.", "From 0.34 eV to 1.52 eV, ε₁ is negative for one polarisation and positive for another, and that is the widest of several such stretches. But to count as hyperbolic it has to be larger in size than ε₂ in both, and no such range is 0.05 eV wide. Within that stretch it comes nearest at 0.42 eV, where ε is −40 + 72i along b and 19 + 35i nearly perpendicular to the ab plane."]}, "run_times": {"this_property": ["r²SCAN single point with independent-particle optics (9 atoms, 384 k-points, 161 bands, k·p interpolation between the k-points): 4.5 min on 4 vCPUs (AMD EPYC)."]}}